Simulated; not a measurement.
{"formula": "Hf2Mn3Ge", "space_group": "P6_3/mmc", "property": "orbital make-up of the electronic states", "method": {"name": "r²SCAN, with Löwdin's projections of the states", "program": "our DFT code", "known_error": "In our tests on 61 crystals, our DFT code and VASP agreed within 0.05 eV on a centre and 1 point on a share nine times in ten, but another choice of orbitals often changes a share by 10 to 60% of itself, and typically moves a centre by 0.1 eV, or by 0.3 for an early metal's d and 0.7 for a metal's p."}, "notes": ["Our DFT code projects the states on free atoms' orbitals, made orthogonal by Löwdin's method, and our own script averages over energy, so counts and shares are approximate.", "A shell's centre is the mean energy of the middle 80% of its filled states, over all its element's atoms, and its marks are the means around their 10% and 90% points. Its count includes its share of the bonds, so a formally empty shell has one too.", "Energies are from the Fermi level, and states are counted down to −12 eV, or −17 for Hf 5d, Ge 4s and Ge 4p. A shell may have gaps between its marks, so its centre is a mean and needn't be a level. Weight in a distant band can pull a mark far out, and the centre too.", "Densities of states are of both spins, and are converged to about 5%, except beside narrow peaks and in dips. Those at the Fermi level are averaged over about 0.1 eV, so beside a steep edge they take in its tail.", "The rest of the states lies in shells that aren't named, such as most elements' outer s, or in no orbital, as between the atoms. Most metals' empty p shells aren't projected on, so their neighbours' counts and shares take in part of that weight.", "These states are calculated without spin–orbit coupling, which would split Hf 5d.", "The remaining notes are on the crystal's structure and ground state.", "A non-collinear magnetic order, of which none was calculated, may be lower.", "r²SCAN can give a metal moments that are too large, or that the real one lacks, and can choose the wrong order.", "r²SCAN's large moments on Mn made several metals' volumes over 5% too large in our tests."], "caution": "The crystal's structure or ground state is in some doubt; see the notes after the results.", "values": {"filled_shells": {"Hf 5d": {"electrons_per_atom": 3.1, "centre_eV": -1.99, "lower_mark_eV": -4.9, "upper_mark_eV": -0.4}, "Mn 3d": {"electrons_per_atom": 5.7, "centre_eV": -2.42, "lower_mark_eV": -4.0, "upper_mark_eV": -0.7}, "Ge 4s": {"electrons_per_atom": 1.4, "centre_eV": -9.55, "lower_mark_eV": -10.4, "upper_mark_eV": -4.3}, "Ge 4p": {"electrons_per_atom": 3.4, "centre_eV": -3.66, "lower_mark_eV": -5.9, "upper_mark_eV": -0.9}}, "states_at_the_fermi_level_per_eV_per_atom": 0.47, "mean_states_per_eV_per_atom_in_ranges_from_the_fermi_level": {"−1.5 to 0 eV": 0.98, "−0.3 to 0 eV": 0.7, "0 to 0.3 eV": 0.47, "0 to 1.5 eV": 0.73}, "shares_at_the_fermi_level_percent": {"Mn 3d": 49, "Hf 5d": 30, "Ge 4p": 5, "the rest": 16}, "states_at_the_fermi_level_per_eV_per_atom_of_its_element": {"Hf 5d": 0.42, "Mn 3d": 0.46, "Ge 4s": 0.008, "Ge 4p": 0.14}}, "structure": {"cell": {"a": 5.222, "c": 8.174}, "sites": [["Hf", "4f", "1/3", "2/3", 0.0565], ["Mn", "6h", 0.8282, 0.6564, 0.25], ["Ge", "2a", 0, 0, 0]], "relaxed_in": "r²SCAN", "starting_structure": "a calculated one from the Alexandria database"}, "ground_state": {"method": "r²SCAN", "program": "our DFT code", "energy_above_hull_meV_per_atom": 50, "magnetic_order": "antiferromagnetic"}, "notes_on_the_results": {"notes": ["Within 1.5 eV of the Fermi level the density of states, per eV and atom and averaged over about 0.1 eV, is highest (1.35) at −1.20 eV. Within 1.5 eV of the Fermi level it is lowest (0.44) at +0.05 eV.", "The remaining notes are on the crystal's structure and ground state.", "In its magnetic order, a distortion strains the crystal by up to 0.2% and shifts atoms by up to 0.04 Å, which is averaged out in the structure that is given."]}, "run_times": {"this_property": ["Our DFT code, r²SCAN single point with density of states (24 atoms, 140 k-points, 832-point k-mesh for the density of states, spin-polarised): 5.4 min on 16 vCPUs (AMD EPYC)."]}}